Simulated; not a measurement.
{"formula": "Pr2O2Te", "space_group": "I4/mmm", "property": "doping limits", "method": {"name": "r²SCAN supercells of the charged native defects, at one k-point, corrected for their size, and set against HSE06's band edges", "program": "VASP 6.6.1, with our DFT code for the band edges and the permittivity, and pydefect 0.10.1 for the correction", "known_error": "Where two crystals' limits differed by 0.75 eV or more, the one with the lower value had reached the higher measured carrier density in 26 of 26 p-type pairs, mostly against three oxides, and 36 of 47 n-type ones, and in wide gaps the limits can be too hopeful by 0.7 eV or more."}, "notes": ["The limits are from vacancies of Pr, O and Te; interstitial Pr, O and Te; the antisites O on Pr, Te on Pr, Pr on O and Pr on Te. Net charges are in brackets, with any spin. With its electrons paired, each is taken at its usual charges, or, if it has none, at growing charges of both signs, up to one that is too great for it, and beyond 4 only as far as its ions' full charges lead. Unpaired electrons are tried where one of those states has a level for them. A listed state needn't be the defect's stable one anywhere in the gap, and at a high charge may include carriers that the host traps beside it. The supercell has 60 atoms, and its images lie 11.6 Å apart. There, at one mean-value k-point, away from Γ, VASP relaxed 74 defect structures with PBEsol, and then, with r²SCAN, each defect's best at each charge that it held. A relaxation stops, often at its first step in the second functional, once it is predicted to gain under 4 meV more in the first or 8 meV in the second, and that gain is counted. One that runs out of steps may have up to 50 meV left. The size correction (after Kumagai and Oba) uses a static permittivity of 14 to 23 by axis.", "A limit is the Fermi level at which the first of these native defects costs nothing, and says nothing of whether a dopant dissolves or is shallow.", "The remaining notes are on the crystal's structure and ground state.", "Pr is calculated as trivalent, with its 4f electrons held in the core, so their moment and levels are left out. Its PAW file is pslibrary's, regenerated with an added f projector that was set by agreement with VASP.", "Pr's filled 4f level can really lie above the anions' bands, and narrow the gap greatly.", "The gap in r²SCAN is usually too narrow, unless a real 4f level lies inside it.", "With spin–orbit coupling a gap in r²SCAN is usually too narrow, so it needn't be nearer the real one than the gap without.", "The ground state's values with spin–orbit coupling are our DFT code's without it, plus the changes that VASP finds in r²SCAN, since our DFT code can't add it with our PAW files that hold 4f electrons in the core."], "caution": "The crystal's structure or ground state is in some doubt; see the notes after the results.", "values": {"host_band_gap_eV": 2.36, "p_type_limit_above_valence_band_eV": -0.24, "n_type_limit_below_conduction_band_eV": null, "growth_for_these_limits": "the best for each doping"}, "structure": {"cell": {"a": 4.097, "c": 13.063}, "sites": [["Pr", "4e", 0, 0, 0.3406], ["O", "4d", 0, 0.5, 0.25], ["Te", "2a", 0, 0, 0]], "relaxed_in": "r²SCAN", "starting_structure": "a measured one from the Crystallography Open Database"}, "ground_state": {"method": "r²SCAN", "program": "our DFT code", "energy_above_hull_meV_per_atom": 0, "magnetic_order_without_4f_moments": "none"}, "notes_on_the_results": {"notes": ["Aligned by the mean electrostatic potential, HSE06's valence-band top lies 0.27 eV below r²SCAN's, and its conduction-band bottom 0.03 eV above r²SCAN's, whose gap is 2.06 eV with the supercell's settings. These values leave out spin–orbit coupling, which narrows the ground state's gap by 0.12 eV. The 4f electrons of Pr are held in the core, so any band edge, level or trapping that they would bring is left out. The chemical potentials are bounded by the crystal's competing phases, calculated in our DFT code with r²SCAN at 0 K, and by O₂ at 1000 K and 1 bar, with free energies from CODATA and the NIST-JANAF tables. Any lower form of its own formula is ignored.", "p-type limit: −0.24 eV, counted from the valence-band top into the gap, and so inside the band. Only with the Fermi level there would the Te vacancy (2+) cost nothing. By HSE06's edges that is too near the edge to tell whether p-type doping is hindered. This is in the growth that favours p-type doping most, with chemical potentials, counted from the elements at 0 K, of −5.67 eV for Pr, −2.17 eV for O and 0.00 eV for Te, in equilibrium with elemental Te and solid Pr₆TeO₁₂ (structure by analogy).", "In that growth, with the Fermi level at the valence-band top, the formation energies, in the order in which the donors would pin it, are 0.47 eV for the Te vacancy (2+), 0.69 eV for Te on Pr (+), 1.79 eV for the O vacancy (2+), 6.29 eV for Pr on Te (5+), 6.54 eV for Pr on Te (4+, spin 1/2), 9.28 eV for Pr on O (5+), 6.71 eV for interstitial Pr (3+), 9.56 eV for Pr on O (4+, spin 1/2), 7.33 eV for Pr on Te (3+, spin 1), 2.52 eV for the O vacancy (+, spin 1/2), 10.22 eV for Pr on O (3+), 7.83 eV for interstitial Pr (2+, spin 1/2), 8.40 eV for Pr on Te (2+, spin 3/2), 11.46 eV for Pr on O (2+, spin 1/2), 5.80 eV for O on Pr (+), 9.70 eV for Pr on Te (+, spin 2) and 12.96 eV for Pr on O (+, spin 1). Around the Te vacancy (2+), its 8 nearest Pr (at first 3.57 Å away) move about 0.1 Å outwards, its 8 nearest O (at first 3.86 Å away) move by under 0.05 Å on average, and its 4 nearest Te (at first 4.10 Å away) move about 0.35 Å inwards.", "n-type limit: not settled, since the atoms didn't settle around one form of O on Pr (5−), which might pin first. The structures that did settle put it at −1.20 eV or more, counted from the conduction-band bottom into the gap. Only with the Fermi level at that value would the Pr vacancy (3−) cost nothing. This is with chemical potentials, counted from the elements at 0 K, of 0.00 eV for Pr, −5.91 eV for O and −3.85 eV for Te, in equilibrium with elemental Pr and solid Pr₂O₃ from the Materials Project.", "In that growth, with the Fermi level at the conduction-band bottom, the formation energies, in the order in which the acceptors would pin it, are 3.60 eV for the Pr vacancy (3−), 2.66 eV for interstitial O (2−), 9.40 eV for O on Pr (5−), 9.41 eV for Te on Pr (5−), 7.86 eV for O on Pr (4−, spin 1/2), 2.22 eV for Pr on Te (−, spin 1), 9.20 eV for Te on Pr (4−, spin 1/2), 8.24 eV for O on Pr (3−), 9.34 eV for Te on Pr (3−), 3.94 eV for interstitial O (−, spin 1/2), 9.81 eV for Te on Pr (2−, spin 1/2), 5.87 eV for Pr on O (−), 10.96 eV for Te on Pr (−) and 13.74 eV for O on Pr (−). Where a defect costs more at a greater charge, by these energies it never takes that charge with the Fermi level in the gap. Around the Pr vacancy (3−), its 4 nearest O (at first 2.37 Å away) move about 0.25 Å outwards.", "O on Pr (3+), O on Pr (2+), Te on Pr (3+), Te on Pr (2+) and O on Pr (2−) are left out, since each doesn't hold that charge here, and takes electrons from the valence band or from distant atoms. The Te vacancy (2−), the Te vacancy (−), interstitial Te (2−), interstitial Te (−), Pr on O (3−), Pr on O (2−), Pr on Te (3−) and Pr on Te (2−) are left out, since each doesn't hold that charge here, and gives electrons to the conduction band or to distant atoms. Whether a defect holds a charge was tested only in PBEsol or r²SCAN, so a state that is left out might be held with the Fermi level between r²SCAN's band edge and HSE06's. The p-type limit lies beyond r²SCAN's own band edge, so such a state could pin the Fermi level sooner. A hole or an electron in a wide orbital that is made of a band's own states is taken to move with that band's edge from r²SCAN to HSE06. The formation energies above include that change, which is 0.53 eV for O on Pr (+) and 0.03 eV for Pr on Te (−, spin 1).", "The remaining notes are on the crystal's structure and ground state.", "The ground state's band edges weren't searched for again with spin–orbit coupling, so its gap with that may be too wide."]}, "run_times": {"this_property": ["Our DFT code, r²SCAN single point (5 atoms, 100 k-points): 9 s on 4 vCPUs (Intel Xeon).", "Our DFT code, HSE06 single point with band energies (5 atoms, 147 k-points, bands at 4 k-points): 44 s on 16 vCPUs (AMD EPYC).", "Our DFT code, r²SCAN single point with band energies (5 atoms, 147 k-points, bands at 4 k-points): 11 s on 4 vCPUs (Intel Xeon).", "Our DFT code, r²SCAN DFPT Γ-point phonons, permittivity and Born charges with their ground state (5 atoms, 147 k-points, 256-point k-mesh for the field's response in a reduced basis, 1,872-point k-mesh for the sum of the electric susceptibility): 3.2 min on 4 vCPUs (Intel Xeon).", "pydefect, finite-size charge corrections, 111 runs: 2 to 4 s each on 4 vCPUs, summing to 4.8 min.", "Its runs, timed or not, include those on the perfect crystal, and any on an element, but not those behind its hull of competing phases."]}}